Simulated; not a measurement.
{"formula": "BiNiPaO6", "space_group": "P312", "property": "refractive index and optical absorption", "method": {"name": "r²SCAN+U by independent particles, moved to HSE06's gap, without excitons, local fields, phonons or spin–orbit coupling", "program": "dft", "known_error": "We have no test on magnets, and in our tests on 54 other crystals with direct gaps over 1.2 eV, it missed the refractive index measured below the gap by 3% on average."}, "notes": ["Spin–orbit coupling, which is left out, narrows the band gap by an estimated 0.07 eV, and may move the onsets by as much.", "The onsets share the error of HSE06's gap. In our tests on 44 magnetic insulators of 3d metals, HSE06 missed the measured gap, mostly an edge of absorption, by 0.7 eV on average, and was usually too wide.", "The remaining notes are on the crystal's structure and ground state.", "Few compounds of Pa have been made, so a missing competing phase is likelier than usual.", "In our tests on oxides of divalent Mn or Ni, the gap in r²SCAN with a U was mostly too narrow, by up to 1.8 eV.", "r²SCAN+U can choose the wrong magnetic order, or give one to a crystal that really has none."], "caution": "Some of these results are doubtful; see the notes after them.", "values": {"refractive_index_at_long_wavelengths": 2.2, "electronic_permittivity": 4.85, "refractive_index_at_589_nm": 2.29, "refractive_index_at_589_nm_by_polarisation": {"across c": 2.3, "along c": 2.26}, "birefringence_at_long_wavelengths": 0.035, "birefringence_at_589_nm": 0.04, "abbe_number": 19, "onset_of_direct_absorption_at_1_per_μm_eV": 3.19, "onset_above_band_gap_eV": 0.33, "onset_of_direct_absorption_at_10_per_μm_eV": 4.21, "direct_absorption_at_589_nm_per_μm": 0, "efficiency_of_an_ideal_solar_cell_0.5_μm_thick_by_direct_absorption_percent": 2.8}, "structure": {"cell": {"a": 5.272, "c": 4.856}, "sites": [["Bi", "1a", 0, 0, 0], ["Ni", "1c", "1/3", "2/3", 0], ["Pa", "1f", "2/3", "1/3", 0.5], ["O", "6l", 0.0074, 0.3372, 0.7631]], "relaxed_in": "r²SCAN+U (U = 2.4 eV on Ni)", "starting_structure": "a calculated one from the Alexandria database"}, "ground_state": {"method": "r²SCAN+U", "program": "dft", "energy_above_hull_meV_per_atom": 61, "magnetic_order": "antiferromagnetic"}, "notes_on_the_results": {"notes": ["Every transition is moved up by 1.02 eV, which makes the least direct gap 2.94 eV, as in HSE06. The band gap in HSE06 is 2.86 eV, and without phonons nothing is absorbed between the two.", "The transition across r²SCAN+U's least direct gap is forbidden or nearly so: its Kane energy 2|p|²/m is under 0.01 eV. The first transition at that point whose mean Kane energy is 1 eV or more lies 1.83 eV higher.", "The polarisations' onsets lie close together: their spread, from where one reaches 1 per μm to where all do, is 0.02 eV.", "Up to 10 eV, the mean ε₂, smoothed by 0.1 eV, has peaks of 4.5 at 4.9 eV, 5.5 at 5.7 eV and 5.3 at 7.4 eV.", "Sunlight (AM1.5G) offers 2.7 mA/cm² above the band gap of 2.86 eV, of which a film 500 nm thick on a mirror, with no reflection at its front, absorbs 1.2 by direct transitions. With only the radiative loss of a perfect absorber with that gap, a film's efficiency would be 2.8%.", "In a magnet one shift for all transitions is crude, and those within an ion's own shell, which colour many such crystals, are missing. If p, d or f levels of Bi and Pa form a band edge, spin–orbit coupling mixes them, which can brighten a weak or forbidden transition, though not one that parity forbids. r²SCAN+U misplaces the f levels of Pa, so the transitions from or to them are unreliable.", "The order of its spins splits polarisations that the given structure makes alike, so the spread of the onsets is unsure, and the birefringence may owe something to that order."]}, "run_times": {"this_property": ["HSE06 single point with band energies (18 atoms, 36 k-points, bands at 7 k-points, spin-polarised): 4.8 min on 16 vCPUs (Intel Xeon).", "r²SCAN+U single point with independent-particle optics, 2 runs (18 atoms, 192 k-points, spin-polarised): 74 s (1 k-point for the optics, 60 empty bands) and 34 min (86 empty bands, k·p interpolation between the k-points) on 16 vCPUs (Intel Xeon).", "Together these used 11 vCPU-hours."]}}